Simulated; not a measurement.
{"formula": "CaFeRhP2", "space_group": "I-4m2", "property": "magnetic moments under pressure", "method": {"name": "r²SCAN, from cells of slightly less and more volume with the shape and atoms relaxed, at 0 K", "program": "dft", "known_error": "In our tests of r²SCAN on three strongly magnetic metals, the net moment's fall with pressure was within 12% of the measured one in two of them, but three times too small in YFe₂, and in 29 crystals whose d ln m/d ln V was 1 or more, another meta-GGA found no magnetic order in half, and typically differed by a factor of two in the rest."}, "notes": ["The remaining notes are on the crystal's structure and ground state.", "r²SCAN puts the magnetic metals Cr, Fe and Co too low in energy beside many of their compounds, so one that has been made can seem unstable, most of all where that element is among its competing phases.", "r²SCAN can give a metal moments that are too large, or that the real one lacks, and can choose the wrong order."], "values": {"log_moment_slope_with_log_volume": 1.09, "hydrostatic_bulk_modulus_GPa": 88.4}, "structure": {"cell": {"a": 4.004, "c": 9.678}, "sites": [["Ca", "2a", 0, 0, 0], ["Fe", "2c", 0, 0.5, 0.25], ["Rh", "2d", 0, 0.5, 0.75], ["P", "4e", 0, 0, 0.3715]], "relaxed_in": "r²SCAN", "starting_structure": "a calculated one from the Open Quantum Materials Database"}, "ground_state": {"method": "r²SCAN", "program": "dft", "energy_above_hull_meV_per_atom": 38, "magnetic_order": "antiferromagnetic"}, "notes_on_the_results": {"notes": ["With 2% less and more volume (steps of 0.02 in ln V), and the shape and atoms relaxed, in the same magnetic order, the pressure changes by +1.97 and −1.56 GPa, which is a bulk modulus of 88.4 GPa. Each 1% of volume changes a by 0.22% and c by 0.56%.", "The integral of the spin density's size, which is 0.55 μB per atom, changes by −2.48% when squeezed and by +1.89% when stretched, so d ln m/d ln V is 1.09."]}, "run_times": {"this_property": ["r²SCAN relaxation in a fixed cell, 8 runs (10 atoms, 576 k-points, spin-polarised, 3 steps): 20 s to 1.7 min each on 16 vCPUs, summing to 6.1 min."]}}